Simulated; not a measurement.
{"formula": "Ti6MnTe2", "space_group": "P-62m", "property": "magnetocrystalline anisotropy and orbital moments", "method": {"name": "r²SCAN with spin–orbit coupling, in the projected form, by second variation, summed by tetrahedra", "program": "dft", "known_error": "On 20 ferromagnetic metals in our tests, given their measured structures and orders, it had the measured easy direction for 16 and the anisotropy constant within a factor of two for 10, but another order can reverse its sign. r²SCAN has no unique form for spins that can tilt. On 60 random magnets with small cells, in the DFT code but with smearing, older PAW data and coarser k-meshes, the spin–orbit part in its multicollinear form, which we trust less, differed from the projected form's by a median of 21%, and had the other sign for 6. In the projected form, second variation came within 10% of self-consistent runs for 56 of the 58 of those that had both."}, "notes": ["The anisotropy is for 0 K, and includes the dipolar energy. We haven't tested the orbital moments against measurements.", "An element's sites are numbered as they come in the structure.", "The remaining notes are on the crystal's structure and ground state.", "r²SCAN can give a metal moments that are too large, or that the real one lacks, and can choose the wrong order."], "caution": "Some of these results are doubtful; see the notes after them.", "values": {"anisotropy_constant_MJ_per_m3": -0.02, "anisotropy_energy_meV_per_magnetic_atom": -0.02, "easy_plane_at_right_angles_to": "c", "direction_is_clear_of_the_k_point_error": false, "spin_magnetisation_T": 0.21, "orbital_moments_μB": {"spins along c": {"Ti1": -0.003, "Ti2": -0.002, "Mn": 0.007}, "spins along a": {"Ti1": -0.004, "Ti2": 0.0, "Mn": 0.007}}}, "structure": {"cell": {"a": 7.212, "c": 3.526}, "sites": [["Ti", "3f", 0.4001, 0, 0], ["Ti", "3g", 0.7618, 0, 0.5], ["Mn", "1a", 0, 0, 0], ["Te", "2d", "1/3", "2/3", 0.5]], "relaxed_in": "r²SCAN", "starting_structure": "a calculated one from the Open Quantum Materials Database"}, "ground_state": {"method": "r²SCAN", "program": "dft", "energy_above_hull_meV_per_atom": 40, "magnetic_order": "ferromagnetic"}, "notes_on_the_results": {"notes": ["Spin–orbit coupling is added to the collinear state by second variation. In r²SCAN the spin moments within atomic spheres are Ti1 0.29, Ti2 −0.12, Mn 2.34 μB.", "The spins come out lying in the plane at right angles to c. Along c they cost 0.0199 meV per magnetic atom more, so K = −0.0201 MJ/m³, to within about 0.0137 from the k-points and how they are summed. K is too near its error, so which direction is easier isn't settled.", "In meV per magnetic atom, the energy along a less that along c is made of −0.0151 from spin–orbit coupling in second variation with smearing, −0.0064 from removing the smearing and +0.0015 from the dipolar fields between the atoms (without a sample's shape). Half the change in each element's spin–orbit energy is Ti −0.0169, Mn −0.0196, Te +0.0212. That splits what two elements cause together equally between them, and would add up to the first part if second order were exact.", "Orbital moments are means over a site's atoms, projected on orthogonalised (Löwdin) atomic orbitals, in second variation, and positive where parallel to the atom's spin.", "The anisotropy field 2|K|/M would be 0.235 T, but no field, magnetic hardness or energy product is given as a value, since K's sign isn't settled.", "The dipolar part is summed over the spin density of the run without spin–orbit coupling. It leaves out each atom's field on itself, taking an atom to be all the points that lie nearest to it. With touching spheres as the atoms, it would be −0.0023 meV per magnetic atom, in place of +0.0015.", "In its projected form, r²SCAN sees the spin density only along the direction that is being tested, so a tilt of the spins away from that direction has no exchange field.", "The finest k-mesh has 2,200 points. The directions' energies are summed on it by tetrahedra, which have no smearing but converge more slowly with the k-mesh. The density, the spin and orbital moments and the elements' shares have a Gaussian smearing of 0.1 eV. The PAW data and the cutoff, of 528 eV, are the defaults of the DFT code."]}, "run_times": {"this_property": ["r²SCAN single point (9 atoms, 275 k-points, spin-polarised): 37 s on 4 vCPUs (Intel Xeon).", "NumPy and SciPy, dipolar sum over the spin density: 8 s on 4 vCPUs (Intel Xeon).", "r²SCAN single point with force-theorem magnetic anisotropy, continued from the converged state (9 atoms, 275 k-points, 2,200-point k-mesh for the non-self-consistent bands, spin-polarised): 4.6 min on 4 vCPUs (Intel Xeon).", "Together these used 22 vCPU-minutes."]}}